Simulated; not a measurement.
{"formula": "Li3Sm2YTe6", "space_group": "C2/m", "property": "effective masses", "method": {"name": "r²SCAN+rVV10 without spin–orbit coupling or phonons, as the bare bands' conductivity masses, averaged over each edge's carriers at 300 K", "program": "Our DFT code and BoltzTraP2 26.3.1", "known_error": "We have no test with 4f electrons in the core, and in our tests against HSE06 with spin–orbit coupling, r²SCAN's mean masses were 8% off for the electrons of 12 semiconductors and 13% off for the holes of nine, which were mostly too light."}, "notes": ["A carrier's mass is the harmonic mean over directions.", "The distance to the next band is the least at one k-point, among the states within 0.1 eV of the edge.", "Spin–orbit coupling on its heavy atoms can change the masses markedly.", "Real 4f levels, which are left out, can lie within the gap, and then take the place of a band edge.", "Coordinates of k are in the reciprocal axes of the conventional cell.", "The remaining notes are on the crystal's structure and ground state.", "Sm is calculated as trivalent, with its 4f electrons held in the core, so their moment and levels are left out. Its PAW file is pslibrary's, regenerated with an added f projector that was set by agreement with VASP.", "Sm's empty 4f level may really lie below the conduction band, and narrow the gap.", "Without spin–orbit coupling, a narrow gap in r²SCAN+rVV10 of a compound of Sb, Te, Hg or Tl can be too wide as well as too narrow.", "With spin–orbit coupling a gap in r²SCAN+rVV10 is usually too narrow, so it needn't be nearer the real one than the gap without.", "The ground state's values with spin–orbit coupling are our DFT code's without it, plus the changes that VASP finds in r²SCAN, since our DFT code can't add it with our PAW files that hold 4f electrons in the core."], "caution": "The crystal's structure or ground state is in some doubt; see the notes after the results.", "values": {"electron_mass_mₑ": 0.39, "electron_masses_by_direction_mₑ": {"along a": 0.36, "along b": 0.37, "normal to the ab plane": 0.46}, "electron_density_of_states_mass_mₑ": 1.0, "effective_density_of_conduction_states_at_300_K_per_cm3": 2.7e+19, "conduction_bottom_at": "zone-boundary point k = (0.5, 0.5, −0.5)", "distance_to_the_next_conduction_band_eV": 0.38, "hole_mass_mₑ": 0.55, "hole_masses_by_direction_mₑ": {"normal to the ab plane": 0.25, "along b": 1.4, "along a": 1.4}, "hole_density_of_states_mass_mₑ": 1.2, "effective_density_of_valence_states_at_300_K_per_cm3": 3.2e+19, "valence_top_at": "Γ", "distance_to_the_next_valence_band_eV": 0.02}, "structure": {"cell": {"a": 7.564, "b": 13.102, "c": 7.471, "beta": 109.67}, "sites": [["Li", "2a", 0, 0, 0], ["Li", "4g", 0, 0.3331, 0], ["Sm", "4h", 0, 0.1667, 0.5], ["Y", "2d", 0, 0.5, 0.5], ["Te", "4i", 0.2566, 0, 0.7574], ["Te", "8j", 0.2496, 0.1646, 0.2418]], "relaxed_in": "r²SCAN+rVV10", "starting_structure": "a calculated one from the Alexandria database"}, "ground_state": {"method": "r²SCAN+rVV10", "program": "our DFT code", "energy_above_hull_meV_per_atom": 1, "magnetic_order_without_4f_moments": "none"}, "notes_on_the_results": {"notes": ["The remaining notes are on the crystal's structure and ground state.", "The ground state's band edges weren't searched for again with spin–orbit coupling, so its gap with that may be too wide."]}, "run_times": {"this_property": ["Our DFT code, r²SCAN+rVV10 single point with band energies, 6 runs (12 atoms, 3×3×3 k-mesh): from 7 s (bands at 89 k-points) to 19 s (bands at 320 k-points) on 16 vCPUs, summing to 76 s.", "BoltzTraP2, band interpolation and Boltzmann transport (12 atoms, 5 bands, 660 irreducible k-points): 32 s on 4 vCPUs (Intel Xeon).", "Together these used 22 vCPU-minutes."]}}